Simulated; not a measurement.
{"material": "amorphous Si₈₀Al₂₀ oxynitride with 10% N", "family": "silicate, aluminate and oxynitride glasses", "design": {"Al": 20, "Mg": 0, "Sr": 0, "La": 0, "Y": 0, "Sc": 0, "Ta": 0, "Ti": 0, "nitrogen": 10}, "nominal_atomic_percent": {"Si": 28.48, "Al": 7.12, "O": 57.97, "N": 6.44}, "method": "A learned potential (a NEP fitted to r²SCAN) cooled 16 melts of about 399 atoms from 4030 K at 7 K/ps in LAMMPS. Anions were kept from pairing in the melts, and any percentage of N in the name is of the anions. The densities and neighbours are the potential's, at 300 K, over the 16 that stayed amorphous. The mean coordination counts the anions around a cation, which lie within 2.4 Å of Al and 2.1 Å of Si, or 0.1 Å more for nitrogen. The neighbours are counted in the same way. The rest are means over small cells, which the potential quenched faster. r²SCAN in the DFT code relaxed the atoms without spin, in a cell whose volume the potential had set, and HSE06 was run on the result. A gap lies between a cell's highest filled and lowest empty levels at Γ, so tail and defect states count. The formation energy is from the elements' crystals and O₂ and N₂ molecules, with no correction. The quench is many orders of magnitude faster than any real melt's, and the glass has no hydrogen or pores, so a deposited film may be denser or lighter. This composition may crystallise, unmix or lose nitrogen when it is really melted.", "check_against_measurements": {"summary": "This method's density was compared with 56 measurements on bulk silicate, aluminate and oxynitride glasses, of which 23 were new after the potential's last refit. It was 4% low on average and 11% low at worst, in the only glass with Ta, and a change between two glasses was off by 3.7% (root mean square). Only one glass had Ti, and every one with nitrogen also had Mg, Sr, Sc, Y or La. The number density is the same quantity over the known mean mass, so it has the same errors. No deposited film was compared, and nor was any gap, formation energy or coordination number.", "properties": {"density": {"bar": "met", "least_change_taken_as_resolved": "8%"}, "number density": {"bar": "met", "least_change_taken_as_resolved": "8%"}}}, "density_g_per_cm3": {"mean": 2.374, "standard_error": 0.012}, "atoms_per_nm3": {"mean": 71.156, "standard_error": 0.359}, "mean_coordination": {"mean": 4.017, "standard_error": 0.005}, "formation_energy_ev_per_atom": {"mean": -2.707, "standard_error": 0.007}, "r2scan_gap_ev": {"mean": 4.341, "standard_error": 0.109}, "hse06_gap_ev": {"mean": 5.334, "standard_error": 0.108}, "each_glass_density_g_per_cm3": [2.368, 2.351, 2.403, 2.362, 2.383, 2.417, 2.266, 2.418, 2.343, 2.46, 2.316, 2.428, 2.387, 2.38, 2.325, 2.381], "neighbours": {"Al": {"O": {"number": 3.579, "distance_angstrom": 1.801}, "N": {"number": 0.502, "distance_angstrom": 1.871}}, "Si": {"O": {"number": 3.441, "distance_angstrom": 1.631}, "N": {"number": 0.559, "distance_angstrom": 1.725}}}, "small_cells": {"asked": 6, "relaxed": 6, "with_hse06": 6, "whose_relaxation_ended_early": 0, "with_crystalline_order": 0}, "run_times": ["a learned potential's quench at 7 K/ps in LAMMPS, 4 melts to a run, 4 runs (399 atoms): 3,912 to 4,726 s each on 4 vCPUs (AMD EPYC).", "a learned potential's quench of 6 small cells in LAMMPS (79 atoms): 247 s on 4 vCPUs (AMD EPYC).", "r²SCAN relaxation, 6 runs (79 to 81 atoms): 22 to 45 s each on 16 vCPUs (AMD EPYC, Intel Xeon).", "r²SCAN single point, 6 runs (79 to 81 atoms): 5 to 18 s each on 16 vCPUs (AMD EPYC, Intel Xeon).", "HSE06 single point, 6 runs (79 to 81 atoms): 12 to 35 s each on 16 vCPUs (AMD EPYC, Intel Xeon)."]}